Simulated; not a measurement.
{"formula": "Cs2KMg2I7", "space_group": "I4/mmm", "property": "electric field gradients and quadrupole couplings", "method": {"name": "r²SCAN+rVV10", "program": "dft", "known_error": "In our tests on 74 crystals, 83 quadrupole couplings of various elements lay typically 10% from the measured ones, and within 25% four times in five, though small ones can be far off."}, "notes": ["The gradients are for atoms at rest. Vzz is the tensor's principal value of largest size. A coupling is the size of eQVzz/h, for the isotope's tabulated quadrupole moment Q (Stone, IAEA, INDC(NDS)-0833, 2021). A site's number counts its element's sites in the structure's order.", "Spin–orbit coupling is left out, which can move the gradients at and beside I. In our tests it moved some heavy elements' by next to nothing, and Bi's in Bi₂Se₃ by over half.", "The remaining notes are on the crystal's structure and ground state.", "The gap of a halide in r²SCAN+rVV10 is typically 25 to 35% too narrow, by our tests.", "With spin–orbit coupling a gap in r²SCAN+rVV10 is usually too narrow, so it needn't be nearer the real one than the gap without."], "values": {"sites": {"Cs": {"Vzz_1e21_V_per_m2": -1.01, "asymmetry": 0.0, "isotope": "133Cs", "quadrupole_coupling_size_MHz": 0.084, "highest_NQR_line_MHz": 0.018}, "K": {"Vzz_1e21_V_per_m2": 0.109, "asymmetry": 0.0, "isotope": "39K", "quadrupole_coupling_size_MHz": 0.159, "highest_NQR_line_MHz": 0.079}, "Mg": {"Vzz_1e21_V_per_m2": -0.32, "asymmetry": 0.0, "isotope": "25Mg", "quadrupole_coupling_size_MHz": 1.56, "highest_NQR_line_MHz": 0.467}, "I1": {"Vzz_1e21_V_per_m2": 29.7, "asymmetry": 0.0, "Vzz_axis": "along c (towards a neighbouring Mg)", "isotope": "127I", "quadrupole_coupling_size_MHz": 494, "highest_NQR_line_MHz": 148}, "I2": {"Vzz_1e21_V_per_m2": 17.4, "asymmetry": 0.0, "Vzz_axis": "along c (towards a neighbouring Mg)", "isotope": "127I", "quadrupole_coupling_size_MHz": 290, "highest_NQR_line_MHz": 87.0}, "I3": {"Vzz_1e21_V_per_m2": 27.6, "asymmetry": 0.07, "Vzz_axis": "at right angles to c (towards a neighbouring Mg)", "isotope": "127I", "quadrupole_coupling_size_MHz": 459, "highest_NQR_line_MHz": 137}}}, "structure": {"cell": {"a": 5.784, "c": 30.033}, "sites": [["Cs", "4e", 0, 0, 0.1792], ["K", "2a", 0, 0, 0], ["Mg", "4e", 0, 0, 0.4011], ["I", "2b", 0, 0, 0.5], ["I", "4e", 0, 0, 0.306], ["I", "8g", 0, 0.5, 0.0914]], "relaxed_in": "r²SCAN+rVV10", "starting_structure": "a calculated one from the Alexandria database"}, "ground_state": {"method": "r²SCAN+rVV10", "program": "dft", "energy_above_hull_meV_per_atom": 61, "magnetic_order": "none"}, "notes_on_the_results": {"notes": ["By Löwdin's projections, I1's p orbital along the axis of Vzz holds 1.82 electrons, and the two across it 1.95 each on average; I2's p orbital along the axis of Vzz holds 1.79 electrons, and the two across it 1.86 each on average; I3's p orbital along the axis of Vzz holds 1.82 electrons, and the two across it 1.90 each on average. These counts move charge from anions to cations, so they compare only between sites with like neighbours, and to about 0.03 electron. In our tests an imbalance of under 0.2 electron followed the gradient poorly."]}, "run_times": {"this_property": ["r²SCAN+rVV10 single point with electric field gradients (12 atoms, 100 k-points): 35 s on 4 vCPUs (Intel Xeon).", "r²SCAN+rVV10 single point (12 atoms, 100 k-points): 49 s on 4 vCPUs (Intel Xeon).", "Together these used 5.6 vCPU-minutes."]}}